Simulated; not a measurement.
{"property": "cleavage", "host": "Ru", "host_structure": "fcc", "plane": "(1 1 1)", "series": ["The cleavage of fcc Ru", "The cleavage of fcc crystals on (1 1 1)"], "definition": "The work of separation is the energy to part the crystal at a cut, per unit area, and so is the sum of the two new faces' energies. The rigid one moves the two sides apart with no atom relaxed, and the traction is its slope with the opening. The cut is the one with the lowest relaxed work that was found in the plane's own cell, and the lowest work also counts any wider cell that was searched. Griffith's toughness is the stress intensity at which a sharp mode-I crack on this plane releases the lowest work, by anisotropic elasticity in plane strain. It is given as a range over the directions of the crack's front. It leaves out lattice trapping and plastic flow, so a ductile metal's real toughness is far higher. The z axis is the plane's normal, so a slab's upper face is (1 1 1).", "method": "r²SCAN in VASP 6.6.1 (a patched build), on 7 atoms that are 15.3 Å thick, in a cell of 2.68 × 2.68 Å at 60°, with about 12.5 Å of vacuum once they're apart. The learned potential PET-MAD ranked 1 cut of the plane's own cell, and searched the lowest for other forms, in 32 relaxations from shakes and bursts of heat. It searched 1 doubled cell and the 2×2 one likewise, for reconstructions and stepped cuts, in 185 more. r²SCAN then relaxed the starts that are listed, and every value and structure here is DFT's. No atom was added or removed, and a reconstruction of a longer period would be missed. Proposed forms in which a layer peels off, or a whole dense plane of a clean face slides onto other sites, were left out, since in a metastable crystal they begin another phase. The slab's middle, with 1 of its atoms, was held as in the crystal. The rest was relaxed on 169 k-points, and the energy is on 441 k-points, with Methfessel–Paxton smearing of 0.16 eV and, where its faces differ, a dipole correction. A relaxation had that only if the slab has a gap and its two vacuum levels differ by over 1 eV. The closed cell has the same points in the plane, and its cut was opened by lengthening its third vector, with fewer points along that as it opens, which can move the curve's tail by up to 3% of the work. All values are from plane waves to 600 eV and the PAW dataset Ru_sv_GW. Stresses were corrected for the basis's Pulay stress. Moments, parallel on each face, were tried on any d elements among the atoms that lose bonds. A magnetic state is given if it's over 4 meV lower, so where moments are just setting in, a traction can be too high by a few per cent of the peak. PBEsol, RPBE and r²SCAN+rVV10 repeated the key energies, and the traction at r²SCAN's peak, as single points on its structures, strained to their own lattices, but for r²SCAN+rVV10, which is on r²SCAN's. The other functionals had the starting moments of r²SCAN's magnetic states, and tried no others. Bader's charges are from critic2. Neighbours are listed out to 3.26 Å, or to 1.22 times the nearest one's distance if that is more, and gaps are those on the k-mesh. There is no spin–orbit coupling, zero-point motion or temperature.", "known_errors": "The main method missed its check against published measurements, most of them taken from abstracts or at second hand: Griffith's toughness was off by 64% (1.3 MPa√m) at the median of 12 measured planes of metallic crystals, and too low in 9, as plastic flow adds to the real one, and the order was right in 60% of the pairs whose measurements differ by over 30%. The plane of lowest toughness was one that is seen to cleave most readily in 36 of 47 crystals. In a sample of planes, a finer k-mesh or a thicker slab moved the work by under 1%, but by 3% where a face reconstructs deeply. Single points in a second code, our DFT code, on the same structures gave most works within 2%, and all within about 4%. With dispersion a slab still attracts its images: twice the vacuum raised such functionals' works by up to 0.013 J/m², which is 3% of a layered crystal's. A harder search of the wider cells was then added wherever a wider form competes, except in metallic elements, but such a plane may have a still lower one. The traction is that of the cut of the lowest rigid work, and on the learned potential another cut's peak is over 10% lower in 4% of planes.", "rigid_work_of_separation_J_per_m2": {"r2SCAN": 5.35, "PBEsol": 5.75, "RPBE": 4.53, "r2SCAN+rVV10": 6.17}, "relaxed_work_of_separation_J_per_m2": {"r2SCAN": 5.13, "PBEsol": 5.54, "RPBE": 4.33, "r2SCAN+rVV10": 5.92}, "agreement_on_the_lowest_work": "The methods span 1.59 J/m², or 30% of their mean size.", "peak_traction_GPa": {"r2SCAN": 38.6, "PBEsol": 41.4, "RPBE": 34.0, "r2SCAN+rVV10": 41.0}, "agreement_on_the_traction": "The methods span 7.4 GPa, or 19% of their mean size.", "opening_at_the_peak_r2SCAN_ang": 0.51, "Griffith_toughness_r2SCAN_MPa_sqrt_m": [1.65, 1.67], "stiffness_along_the_normal_r2SCAN_GPa": 673, "cut": {"bonds_broken_in_the_cell": "3 Ru–Ru of 2.68 Å", "outermost_atoms": "1 Ru on both faces", "gap_between_its_atomic_planes_ang": 2.19, "bonds_broken_per_nm2": 48.4, "rigid_work_per_broken_bond_r2SCAN_eV": 0.69}, "perfect_crystal_r2SCAN": {"space_group": "Fm-3m (225)", "conventional_cell_to_which_the_indices_refer": {"a_ang": 3.785}, "atoms": [{"element": "Ru", "neighbours_ang": "12 Ru at 2.676", "bader_charge_e": 0.0}]}, "rigid_opening_r2SCAN": {"columns": ["opening_ang", "energy_J_per_m2", "traction_GPa"], "rows": ["0 | 0.0 | -0.03", "0.15 | 0.191 | 23.2", "0.3 | 0.623 | 34.3", "0.45 | 1.174 | 38.3", "0.51 | 1.403 | 38.6", "0.6 | 1.748 | 38.1", "0.8 | 2.474 | 34.4", "1.05 | 3.246 | 27.6", "1.4 | 4.041 | 18.6", "1.9 | 4.72 | 9.54", "2.6 | 5.132 | 3.48", "3.6 | 5.306 | 0.87", "apart | 5.354 | –"]}, "starts_on_the_coarser_mesh_r2SCAN": [{"start": "the rigid cut", "work_J_per_m2": 5.13, "ended": "as the one given"}, {"start": "a shake of the best", "work_J_per_m2": 5.13}], "relaxed_slab_r2SCAN": {"work_function_eV": 4.94, "outermost_atoms_of_either_face": [{"element": "Ru", "depth_ang": 0.0, "moved_outwards_ang": -0.08, "moved_sideways_ang": 0.0, "neighbours_ang": "3 Ru at 2.591, 6 Ru at 2.676", "bader_charge_e": -0.06}, {"element": "Ru", "depth_ang": 2.08, "moved_outwards_ang": 0.03, "moved_sideways_ang": 0.0, "neighbours_ang": "3 Ru at 2.591, 6 Ru at 2.676, 3 Ru at 2.702", "bader_charge_e": 0.07}], "structure": {"cell_ang": [[2.676, 0.0, 0.0], [1.338, 2.318, 0.0], [0.0, 0.0, 25.6]], "atoms_ang": ["Ru 1.338 0.773 6.328", "Ru 2.676 1.545 8.408", "Ru 4.014 2.318 10.625", "Ru 5.352 3.090 12.805", "Ru 6.691 3.863 14.986", "Ru 8.029 4.635 17.203", "Ru 9.367 5.408 19.282"]}}, "run_times": ["r²SCAN relaxation of the crystal, in VASP (1 atoms): 188 s on 16 vCPUs (AMD EPYC).", "a search of cuts and their faces on the learned potential PET-MAD (7 atoms): 78 s on 16 vCPUs (AMD EPYC).", "r²SCAN relaxation of a slab, in VASP (7 atoms): 517 s on 16 vCPUs (AMD EPYC).", "r²SCAN trial of moments, in VASP (7 atoms): 448 s on 16 vCPUs (AMD EPYC).", "r²SCAN relaxation of a slab, from a shake, in VASP (7 atoms): 1,819 s on 16 vCPUs (AMD EPYC).", "r²SCAN single point of the closed cell, in VASP (7 atoms): 912 s on 16 vCPUs (AMD EPYC).", "r²SCAN single point of a slab, in VASP, 2 runs (7 atoms): 459 to 657 s each on 16 vCPUs (AMD EPYC, Intel Xeon).", "r²SCAN single point of a partly opened cut, in VASP, 11 runs (7 atoms): 282 to 905 s each on 16 vCPUs (AMD EPYC, Intel Xeon).", "PBEsol relaxation of the crystal, in VASP (1 atoms): 27 s on 16 vCPUs (AMD EPYC).", "PBEsol single point of the closed cell, in VASP (7 atoms): 417 s on 16 vCPUs (AMD EPYC).", "PBEsol single point of a slab, in VASP, 2 runs (7 atoms): 144 to 185 s each on 16 vCPUs (AMD EPYC).", "PBEsol single point of a partly opened cut, in VASP (7 atoms): 192 s on 16 vCPUs (AMD EPYC).", "RPBE relaxation of the crystal, in VASP (1 atoms): 34 s on 16 vCPUs (AMD EPYC).", "RPBE single point of the closed cell, in VASP (7 atoms): 419 s on 16 vCPUs (AMD EPYC).", "RPBE single point of a slab, in VASP, 2 runs (7 atoms): 151 to 166 s each on 16 vCPUs (AMD EPYC).", "RPBE single point of a partly opened cut, in VASP (7 atoms): 282 s on 16 vCPUs (AMD EPYC).", "r²SCAN+rVV10 single point of the closed cell, in VASP (7 atoms): 875 s on 16 vCPUs (AMD EPYC).", "r²SCAN+rVV10 single point of a slab, in VASP, 2 runs (7 atoms): 297 to 343 s each on 16 vCPUs (AMD EPYC).", "r²SCAN+rVV10 single point of a partly opened cut, in VASP (7 atoms): 491 s on 16 vCPUs (AMD EPYC).", "a search of faces in a wider cell on the learned potential PET-MAD, 2 runs (14 to 28 atoms): 137 to 368 s each on 16 vCPUs (AMD EPYC, Intel Xeon).", "r²SCAN phonons and stiffness of the unstrained crystal, in VASP (32 atoms): 2,394 s on 32 vCPUs (AMD EPYC)."]}